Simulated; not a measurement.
{"formula": "PdRhO2", "space_group": "R-3m", "property": "surface energy and work function", "of": {"face": "(0 0 0 1)", "terminations": ["Pd, with O at 2.00 Å beneath it as cut", "O, with Rh at 1.02 Å beneath it as cut"]}, "method": {"name": "r²SCAN on a slab", "program": "dft", "known_error": "In our r²SCAN tests, work functions were 0.2 eV too low on average and up to 0.7 (37 faces of 16 crystals), and five elements' mean surface energies within 21% of measurement; compounds' are untested."}, "notes": ["The surface stress is rough: in our test on one face of a metal, it went from 0.8 to 1.9 N/m with the mesh and the thickness.", "The cut breaks 12.5 Pd–O (2.00 Å) bonds per nm², for the two new faces together.", "The slab's two sides differ, so its energy and stress are their means, and any pair of numbers is in the order of the terminations.", "The slab is bare and stoichiometric. A learned potential (PET-OMat) chose its cut and starting positions, from which r²SCAN relaxed it, with its middle held. A reconstruction may have been missed, and no other thickness was tried."], "values": {"mean_surface_energy_J_per_m2": 1.78, "work_function_eV": [4.11, 7.17], "mean_tensile_surface_stress_averaged_over_directions_N_per_m": 0.9, "outer_atoms_move_out_from_slab_middle_A": [{"Pd": 0.05}, {"O": -0.08}]}, "structure": {"cell": {"a": 3.036, "c": 18.087}, "sites": [["Pd", "3a", 0, 0, 0], ["Rh", "3b", 0, 0, 0.5], ["O", "6c", 0, 0, 0.1104]], "relaxed_in": "r²SCAN", "starting_structure": "a calculated one from the Materials Cloud three-dimensional crystals database, as copied in the data set Massive Atomic Diversity", "slab": {"atoms": 12, "thickness_A": 18.1, "surface_cell": {"a": 3.04, "b": 3.04, "gamma": 120.0}}}, "ground_state": {"method": "r²SCAN", "program": "dft", "energy_above_hull_meV_per_atom": 0, "magnetic_order": "none"}, "run_times": {"this_property": ["The learned potential PET-OMat, first guess at the structure, which DFT may not use (4 atoms): 8 s on 4 vCPUs (AMD EPYC).", "The learned potential PET-OMat, screening and relaxations of candidate slabs, 3 runs (at most 112 atoms): from 28 s (1 face) to 2.6 min (12 faces) on 16 vCPUs (AMD EPYC), summing to 4.5 min.", "r²SCAN relaxation in a fixed cell, 4 runs (cell with vacuum): from 9 s (12 atoms, 144 k-points, 4 steps) to 1.9 min (48 atoms, 36 k-points, 11 steps) on 16 vCPUs (AMD EPYC), summing to 3.5 min.", "r²SCAN single point, 5 runs: from 21 s (8 atoms, 2,025 k-points) to 81 s (48 atoms, 81 k-points, cell with vacuum) on 16 vCPUs (AMD EPYC), summing to 3.7 min.", "r²SCAN single point, 3 runs: from 26 s (4 atoms, 3,564 k-points) to 41 s (4 atoms, 4,212 k-points) on 4 vCPUs (AMD EPYC), summing to 94 s.", "Together these used 3.2 vCPU-hours.", "These runs were for 4 cuts of its faces together."]}}